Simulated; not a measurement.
{"formula": "Mn2SnSe4", "space_group": "Pnma", "property": "Mössbauer parameters", "of": {"nucleus": "119Sn"}, "method": {"name": "r²SCAN+rVV10", "program": "dft", "known_error": "In our tests its isomer shifts missed 27 measured ones by 0.12 mm/s on average, and its splittings were typically a quarter off, and too large for tin(II)."}, "notes": ["The parameters are for atoms at rest. Velocities are for the γ ray of 23.87 keV. The splitting has the sign of eQVzz, for the excited level's tabulated quadrupole moment Q of −132 mb (Stone, IAEA, INDC(NDS)-0833, 2021).", "The hyperfine field rests on the calculated magnetic order, leaves out its orbital and dipolar parts, and isn't given as a value. At Sb in Pd₂MnSb it was 15% too large (Phys. Rev. C 13, OSTI 7362589).", "The isomer shift is against CaSnO₃ or SnO₂, from the density at the nucleus by a straight line that is fitted to the measured shifts of 27 sites. How well it ranks similar crystals hasn't been tested.", "Spin–orbit coupling is left out, which can move the gradients at and beside Sn. In our tests it moved some heavy elements' by next to nothing, and Bi's in Bi₂Se₃ by over half.", "The gradients are those of the magnetic state, whose order, uneven filling of the orbitals or slight distortion can give a site a gradient or an asymmetry that the structure's symmetry forbids.", "The remaining notes are on the crystal's structure and ground state.", "Without a U, the gap in r²SCAN+rVV10 of a compound with moments on an open d shell can be several times too narrow.", "r²SCAN+rVV10 can choose the wrong magnetic order, or give one to a crystal that really has none."], "structure": {"cell": {"a": 13.452, "b": 7.789, "c": 6.496}, "sites": [["Mn", "4a", 0, 0, 0], ["Mn", "4c", 0.2309, 0.25, 0.5009], ["Sn", "4c", 0.4116, 0.25, 0.0801], ["Se", "4c", 0.081, 0.25, 0.244], ["Se", "4c", 0.4078, 0.25, 0.694], ["Se", "8d", 0.1701, 0.0019, 0.7626]], "relaxed_in": "r²SCAN+rVV10", "starting_structure": "a calculated one from the Materials Project"}, "values": {"sites": {"Sn": {"isomer_shift_mm_per_s": 1.63, "quadrupole_splitting_mm_per_s": 0.21, "Vzz_1e21_V_per_m2": -2.33, "asymmetry": 0.7, "Vzz_axis": "along c (towards a neighbouring Se)", "contact_hyperfine_field_T": null}}}, "ground_state": {"method": "r²SCAN+rVV10", "program": "dft", "energy_above_hull_meV_per_atom": 35, "magnetic_order": "antiferromagnetic"}, "notes_on_the_results": {"notes": ["At Sn the calculation gives a contact hyperfine field of size 9.8 T.", "By Löwdin's projections, Sn's valence shell holds 1.27 s and 2.07 p electrons, of which the p orbital along the axis of Vzz holds 0.70 electrons, and the two across it 0.68 each on average. These counts move charge from anions to cations, so they compare only between sites with like neighbours, and to about 0.03 electron. In our tests an imbalance of under 0.2 electron followed the gradient poorly. In a few test crystals an s electron was worth about +3.6 mm/s of shift, and a p electron −0.4."]}, "run_times": {"this_property": ["r²SCAN+rVV10 single point with electric field gradients (28 atoms, 72 k-points, spin-polarised): 98 s on 16 vCPUs (AMD EPYC).", "r²SCAN+rVV10 single point (28 atoms, 72 k-points, spin-polarised): 2.5 min on 16 vCPUs (AMD EPYC).", "Together these used 66 vCPU-minutes."]}}